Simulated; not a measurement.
{"formula": "NiRuGaAl", "space_group": "Pmmm", "property": "electric field gradients and quadrupole couplings", "method": {"name": "r²SCAN", "program": "our DFT code", "known_error": "In our tests on 74 crystals, 83 quadrupole couplings of various elements lay typically 10% from the measured ones, and within 25% four times in five, though small ones can be far off."}, "notes": ["The gradients are for atoms at rest. Vzz is the tensor's principal value of largest size. A coupling is the size of eQVzz/h, for the isotope's tabulated quadrupole moment Q (Stone, IAEA, INDC(NDS)-0833, 2021).", "The gradient at Ni is less sure than the known error says. In our repeats of gradients over 0.3 × 10²¹ V/m² that passed our other checks, our DFT code's and VASP's sizes differed by over a quarter at 17 of 48 sites of Ni and 12 of 44 of Ir, against 4% of all others."], "caution": "Some of these results are doubtful; see the notes after them.", "structure": {"cell": {"a": 3.032, "b": 4.068, "c": 4.091}, "sites": [["Ni", "1a", 0, 0, 0], ["Ru", "1g", 0, 0.5, 0.5], ["Ga", "1f", 0.5, 0.5, 0], ["Al", "1d", 0.5, 0, 0.5]], "relaxed_in": "r²SCAN", "starting_structure": "a calculated one from the Alexandria database"}, "values": {"sites": {"Ni": {"Vzz_1e21_V_per_m2": 0.7, "asymmetry": 0.65, "isotope": "61Ni", "quadrupole_coupling_size_MHz": 2.75, "highest_NQR_line_MHz": 1.47}, "Ru": {"Vzz_1e21_V_per_m2": 1.44, "asymmetry": 0.38, "isotope": "101Ru", "quadrupole_coupling_size_MHz": 16.0, "highest_NQR_line_MHz": 4.68}, "Ga": {"Vzz_1e21_V_per_m2": -4.0, "asymmetry": 0.92, "isotope": "69Ga", "quadrupole_coupling_size_MHz": 16.5, "highest_NQR_line_MHz": 9.35}, "Al": {"Vzz_1e21_V_per_m2": 1.63, "asymmetry": 0.24, "Vzz_axis": "along c", "isotope": "27Al", "quadrupole_coupling_size_MHz": 5.79, "highest_NQR_line_MHz": 1.72}}}, "ground_state": {"method": "r²SCAN", "program": "our DFT code", "energy_above_hull_meV_per_atom": 2, "magnetic_order": "none"}, "notes_on_the_results": {"notes": ["By Löwdin's projections, Al's p orbital along the axis of Vzz holds 0.73 electrons, and the two across it 0.74 each on average. These counts move charge from anions to cations, so they compare only between sites with like neighbours, and to about 0.03 electron. In our tests an imbalance of under 0.2 electron followed the gradient poorly.", "At Ni, Ru and Ga, a coarser mesh of k-points may change the gradient by up to a quarter, or by 0.04 × 10²¹ V/m² where it is small.", "Where the asymmetry is near 1, Vzz's sign and axis say little."]}, "run_times": {"this_property": ["Our DFT code, r²SCAN single point with electric field gradients, 2 runs (4 atoms): 13 s (7,448 k-points) and 29 s (19,760 k-points) on 16 vCPUs (AMD EPYC).", "Our DFT code, r²SCAN single point (4 atoms, 4,224 k-points): 38 s on 4 vCPUs (AMD EPYC).", "Together these used 14 vCPU-minutes."]}}